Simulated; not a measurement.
{"formula": "Ta3N5", "space_group": "Cmcm", "property": "point defect", "of": {"defect": "Sn on Ta's site", "site": ["Ta", "8f", 0, 0.1334, 0.56]}, "method": {"name": "HSE06 supercell at one k-point, with the atoms relaxed from where r²SCAN left them after a search in PBEsol, and corrected for its size, with r²SCAN's changes of energy in a larger supercell of 160 atoms", "program": "VASP 6.6.1, with our DFT code for the band gap and the permittivities, and pydefect 0.10.1 for the correction", "known_error": "Only two deep acceptors' levels were checked, which were 0.06 and 0.13 eV deeper than measured; those tests had no larger supercell and no relaxation in the hybrid. This method failed a later check on impurities of many sorts, though it would have passed without the cases in Ge. It missed 11 of 52 measured levels, and we allowed at most a fifth. With each missed one put at a band edge, it was off by 17% of the gap on average, and a guess of mid-gap by 24%. That leaves out 54 more, which it hadn't settled or hadn't been run for. Of the 33 in hosts other than Ge it missed 2, and was off by 9%, against that guess's 24%."}, "notes": ["This Sn has no valence electron left to give once the defect's charge is −1, so at +3 the further holes are on the host's atoms. Only the nearest neighbours are listed, so longer bonds may be left out. An element's sites are numbered in the order in which the structure lists them.", "The remaining notes are on the crystal's structure and ground state.", "The gap in r²SCAN is typically 20 to 30% too narrow, by our tests."], "caution": "Some of these results are doubtful; see the notes after them.", "structure": {"cell": {"a": 3.873, "b": 10.26, "c": 10.296}, "sites": [["Ta", "4c", 0, 0.1968, 0.25], ["Ta", "8f", 0, 0.1334, 0.56], ["N", "4c", 0, 0.7631, 0.25], ["N", "8f", 0, 0.047, 0.1188], ["N", "8f", 0, 0.3079, 0.0741]], "relaxed_in": "r²SCAN", "starting_structure": "a measured one from the Crystallography Open Database"}, "values": {"host_band_gap_eV": 2.24, "stable_charges": [3, 2, -1], "transition_levels": [{"charges": "+3/+2", "above_valence_band_eV": 0.45, "below_conduction_band_eV": 1.79}, {"charges": "+2/-1", "above_valence_band_eV": 0.51, "below_conduction_band_eV": 1.72}]}, "ground_state": {"method": "r²SCAN", "program": "our DFT code", "energy_above_hull_meV_per_atom": 0, "magnetic_order": "none"}, "notes_on_the_results": {"notes": ["Charges from +3 to −1 were calculated, in a supercell of 80 atoms whose images lie 10.3 Å apart. There, at one mean-value k-point, away from Γ, VASP relaxed 53 defect structures with PBEsol, and then, with r²SCAN, the best at each charge that the defect held. A relaxation stops, often at its first step in the second functional, once it is predicted to gain under 4 meV more in the first or 8 meV in the second, and that gain is counted. One that runs out of steps may have up to 50 meV left. The size correction (after Kumagai and Oba) uses a static permittivity of 33 to 56 by axis. Each of two sites of Ta had its own search through the charges. The numbers here are for the site Ta2, on which the defect costs least in r²SCAN, to within 0.05 eV, at a charge of +3.", "VASP then relaxed the perfect cell and six of the defect's structures in HSE06, on the same lattice. The perfect cell's atoms moved by up to 0.01 Å, which gained 0.02 eV, and the defect's structures were given the same moves beforehand. The valence-band top is the perfect cell's highest level, moved by r²SCAN's step from its k-point to the true top, and the gap of 2.2 eV is HSE06's by our DFT code. These values leave out spin–orbit coupling, which hardly changes the ground state's gap.", "With r²SCAN, VASP also relaxed the states that are stable or nearly so in a larger supercell, of 160 atoms whose images lie 12.9 Å apart, and corrected them likewise. That changed their energies by +0.10 eV at +3, −0.03 eV at +2, −0.05 eV at +1, +0.04 eV at 0 and +0.01 eV at −1. HSE06 wasn't run in that cell, and its energies at those charges are given the same changes.", "As the Fermi level rises through the gap, the defect's charge goes from +3 to +2, then −1. (+3/+2) lies 0.45 eV above the valence-band top and 1.79 eV below the conduction-band bottom. (+2/−1) lies 0.51 eV above the valence-band top and 1.72 eV below the conduction-band bottom. It takes more than one electron at once (negative U), and there the charge +1 lies 0.90 eV higher and 0 lies 0.31 eV higher.", "Counting from the valence-band top, the study from r²SCAN's energies, in the same gap, has (+3/−1) at 0.43 eV.", "At a charge of −1, it has 6 N at 2.03 to 2.36 Å, where Ta had 6 N at 1.95 to 2.25 Å. At a charge of +2, with one unpaired electron and 82% of the atoms' spin on two N, it has 5 N at 1.96 to 2.10 Å, where Ta had 6 N at 1.95 to 2.25 Å (of which 1 N is now 2.74 Å away), and lies 0.5 Å off the site, and one N atom has moved 1.4 Å off its site, and two N have formed a bond of 1.34 Å. At a charge of +3, it has 5 N at 2.01 to 2.21 Å, where Ta had 6 N at 1.95 to 2.25 Å (of which 1 N is now 2.50 Å away), and one N atom has moved 1.5 Å off its site, and two N have formed a bond of 1.22 Å.", "The defect's own relaxation in HSE06 gained 0.08 eV at +3, 0.02 eV at +2, 0.02 eV at +1, 0.04 eV at 0 and 0.00 eV at −1.", "The following capture's numbers are only for information, and aren't settled, since one of its two states isn't counted as stable. At a charge of 0 the defect can capture an electron from the conduction-band bottom, which frees 2.04 eV. The atoms then move, by 2.2 amu^½ Å in mass-weighted distance, and give 0.71 eV to phonons, so the emission peaks at 1.33 eV. Of that relaxation, 0.16 eV is the correction for the cell's size, mostly for the ions' polarisation beyond it. The motion and its forces are only those within the cell. By the forces that set off that motion, the phonons' mean energy is 56 meV, and so the Huang–Rhys factor is 13. That makes the band 0.47 eV wide at half its height in the cold, and 0.53 eV at 300 K. The two states' parabolas cross 0.62 eV up, which is the classical barrier to capture without light. Any error in HSE06's gap passes into these energies. This capture is at the level (0/−1), 0.20 eV above the valence-band top and 2.04 eV below the conduction-band bottom. That isn't among the levels above, since the state at a charge of 0 misses being stable by 0.31 eV where it comes nearest. In that state, with one unpaired electron and 46% of the atoms' spin on one N, it has 6 N at 2.01 to 2.34 Å, where Ta had 6 N at 1.95 to 2.25 Å.", "The levels on the other site are only for information, and are from r²SCAN's energies in the first supercell, counted from HSE06's valence-band top. On Ta1 it costs 0.16 eV less in mid-gap, and has (0/−1) shallow, under 0.01 eV from the valence-band top by a hydrogen-like model.", "In r²SCAN another spin lay about as low at a charge of +3. The hybrid wasn't run with that spin, so such a charge may be more stable than it seems here.", "The functionals r²SCAN, HSE06 and DD-RSH-CAM agree that this defect can turn positive (a donor level) or negative (an acceptor level), but not on its charges: in r²SCAN it is stable at a charge of +3 and −1; in HSE06 and DD-RSH-CAM at +3, +2 and −1. A level counts here however deep it is, and needn't dope the crystal. Of the levels that can be compared, (+2/−1) differs most: HSE06 and DD-RSH-CAM put it 23% and 27% of the way up their gaps, and differ by 4% of the gap. These results aren't independent: each hybrid starts from r²SCAN's structures and spins and tries no other charge, and r²SCAN takes HSE06's band edges.", "Across a series of dopants on Ta's site in this crystal, r²SCAN and HSE06 agree on the trend of the levels that both give as values. Among 7 dopants, 10 pairs of those levels have the same charges and lie at least 5% of the gap apart in some functional, and both put 10 of these pairs in the same order. That leaves out any level that one of them doesn't settle, on which they may agree less. On whether a dopant can turn positive, negative, both or neither anywhere in the gap, they agree for 10 of the 10 whose stable charges both give. DD-RSH-CAM has too few of those levels to be compared."]}, "run_times": {"this_property": ["Our DFT code, r²SCAN single point (16 atoms, 48 k-points): 7 s on 4 vCPUs (AMD EPYC).", "Our DFT code, HSE06 single point with band energies (16 atoms, 81 k-points, bands at 10 k-points): 2.4 min on 16 vCPUs (AMD EPYC).", "Our DFT code, r²SCAN single point with band energies (16 atoms, 96 k-points, bands at 4 k-points): 10 s on 4 vCPUs (AMD EPYC).", "Our DFT code, r²SCAN DFPT Γ-point phonons, permittivity and Born charges with their ground state (16 atoms, 80 k-points, further k-points of its own for the field's response): 58 s on 16 vCPUs (Intel Xeon).", "pydefect, finite-size charge corrections, 69 runs: 2 to 4 s each on 4 vCPUs, summing to 2.9 min.", "Its runs, timed or not, include those on the perfect crystal, and the semilocal search for the defect's structures."]}}